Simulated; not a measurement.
{"formula": "Y3Al5O12", "space_group": "Ia-3d", "property": "point defect", "of": {"defect": "Cr on Al's site", "site": ["Al", "16a", 0, 0, 0]}, "method": {"name": "r²SCAN supercell at one k-point, searched from several starting structures in PBEsol, relaxed in VASP, given its energies by single points in our DFT code, corrected for its size, and set against HSE06's band edges", "program": "VASP 6.6.1 for the supercells' structures, with our DFT code for their energies, our DFT code for the band edges and the permittivity, and pydefect 0.10.1 for the correction", "known_error": "Twenty-nine levels of Ti to Cu, nearly all in tetrahedral semiconductors, were 0.2 eV from measured ones on average, but both in gaps of over 3.5 eV were 0.8 too high; formation energies were 0.5 eV off for Schottky and Frenkel pairs, nearly all in halides, and a like calculation of neutral oxygen vacancies was 0.8 eV off. This method failed a later check on 3d metals on a host atom's site, though it would have passed without the cases in Ge. It missed 8 of 35 measured levels, and we allowed at most a fifth. With each missed one put at a band edge, it was off by 19% of the gap on average, and a guess of mid-gap by 23%. That leaves out 10 more, which it hadn't been run for. Of the 19 in hosts other than Ge it missed 1, and was off by 10%, against that guess's 24%. All those tests but the oxygen vacancies' had VASP's energies for the supercells, and not our DFT code's. The cells weren't relaxed again in our DFT code, which would usually change the energies only slightly. A capture's relaxation and emission peak are more sensitive to that."}, "notes": ["The remaining notes are on the crystal's structure and ground state.", "The gap in r²SCAN is typically 20 to 30% too narrow, by our tests."], "caution": "Some of these results are doubtful; see the notes after them.", "values": {"host_band_gap_eV": 6.25, "stable_charges": [3, 2, 1, 0, -1], "transition_levels": [{"charges": "+3/+2", "above_valence_band_eV": 0.07, "below_conduction_band_eV": 6.19}, {"charges": "+2/+1", "above_valence_band_eV": 0.92, "below_conduction_band_eV": 5.33}, {"charges": "+1/0", "above_valence_band_eV": 2.05, "below_conduction_band_eV": 4.21}, {"charges": "0/-1", "above_valence_band_eV": 6.09, "below_conduction_band_eV": 0.16}], "formation_energy_with_fermi_level_at_valence_band_top_eV": {"+3": -3.0, "+2": -2.94, "+1": -2.02, "0": 0.03, "-1": 6.12}, "formation_energy_with_fermi_level_in_mid_gap_eV": 0.03, "growth_for_these_energies": {"favours_the_defect": "most", "chemical_potentials_from_elements_at_0_K_eV": {"Cr": 0.0, "Al": -2.22}, "in_equilibrium_with": ["solid Y₃Al₃Cr₂O₁₂ from the Materials Project"]}, "unpaired_electrons": {"+3": 0, "+2": 1, "+1": 2, "0": 3, "-1": 4}, "capture_of_a_carrier": {"charge_before": 1, "captures": "electron", "zero_phonon_line_eV": 4.21, "relaxation_energy_eV": 0.98, "mean_phonon_energy_meV": 86, "huang_rhys_factor": null, "classical_barrier_to_nonradiative_capture_eV": null, "emission_peak_if_radiative_eV": 3.23, "emission_width_at_300_K_eV": 0.71}}, "structure": {"cell": {"a": 12.01}, "sites": [["Y", "24c", 0.125, 0, 0.25], ["Al", "16a", 0, 0, 0], ["Al", "24d", 0.375, 0, 0.25], ["O", "96h", 0.0307, 0.0504, 0.6489]], "relaxed_in": "r²SCAN", "starting_structure": "a measured one from the Crystallography Open Database"}, "ground_state": {"method": "r²SCAN", "program": "our DFT code", "energy_above_hull_meV_per_atom": 0, "magnetic_order": "none"}, "notes_on_the_results": {"notes": ["Charges from +3 to −1 were calculated, in a supercell of 80 atoms whose images lie 10.4 Å apart. There, at one mean-value k-point, away from Γ, VASP relaxed 71 defect structures with PBEsol, and then, with r²SCAN, the best at each charge that the defect held. A relaxation stops, often at its first step in the second functional, once it is predicted to gain under 4 meV more in the first or 8 meV in the second, and that gain is counted. One that runs out of steps may have up to 50 meV left. The size correction (after Kumagai and Oba) uses a static permittivity of 11.1. Each of two sites of Al had its own search through the charges. The numbers here are for the site Al1, on which the defect costs least in r²SCAN, to within 0.05 eV, at a charge of 0.", "Aligned by the mean electrostatic potential, HSE06's valence-band top lies 0.84 eV below r²SCAN's, and its conduction-band bottom 0.31 eV above r²SCAN's, whose gap is 5.11 eV with the supercell's settings. Unless it is said below, a deep level stays put while those edges move, so its depth changes by that edge's shift.", "The formation energies and levels are from single points in our DFT code with r²SCAN, at the same k-point, on the structures that VASP relaxed: the perfect cell's and the defect's at charges of +3, +2, +1, 0 and −1. The elements' energies are our DFT code's too, as the chemical potentials are. The structures, the spins, the orbitals that decide which states count and the relaxation that follows a capture are VASP's. So are r²SCAN's own gap and band edges above, and the energy by which the perfect crystal traps a carrier, which therefore compares only roughly with the energies here. Any other structure's energy is VASP's, plus the two codes' difference at the nearest of those charges.", "With r²SCAN, VASP also ran the states that are stable or nearly so in a larger supercell, of 160 atoms whose images lie 12.0 Å apart, but not every run there finished and came to rest. So they all keep the first cell's energies.", "At a charge of +3, it has 6 O at 1.84 Å, where Al had 6 O at 1.92 Å. At a charge of +2, with one unpaired electron and 84% of the atoms' spin on one Cr, it has 6 O at 1.87 Å, where Al had 6 O at 1.92 Å. At a charge of +1, with two unpaired electrons and 93% of the atoms' spin on one Cr, it has 6 O at 1.91 to 1.94 Å, where Al had 6 O at 1.92 Å. At a charge of 0, with three unpaired electrons and 97% of the atoms' spin on one Cr, it has 6 O at 1.99 Å, where Al had 6 O at 1.92 Å. At a charge of −1, with four unpaired electrons and 94% of the atoms' spin on one Cr, it has 6 O at 2.03 to 2.15 Å, where Al had 6 O at 1.92 Å.", "At a charge of +1 the defect can capture an electron from the conduction-band bottom, which frees 4.21 eV. The atoms then move, by 1.1 amu^½ Å in mass-weighted distance, and give 0.98 eV to phonons, so the emission peaks at 3.23 eV. Of that relaxation, 0.42 eV is the correction for the cell's size, mostly for the ions' polarisation beyond it. The motion and its forces are only those within the cell. By the forces that set off that motion, the phonons' mean energy is 86 meV. That makes the band 0.68 eV wide at half its height in the cold, and 0.71 eV at 300 K. The classical barrier to capture and the Huang–Rhys factor are too sensitive to the small forces that were left on the initial structure to be given. Any error in HSE06's gap passes into these energies. Stiff modes rule the phonons' mean energy, so a Huang–Rhys factor made from it would be a lower bound. This isn't the light of a transition within Cr's own d or f shells, which wasn't calculated. The electron is taken from its band's edge, though by this method it first traps itself in this crystal, by perhaps 0.25 eV, which would lower the zero-phonon line by as much. In our tests in GaN, this method's emission peaks were 0.15 to 0.9 eV too low.", "At a charge of +1 and −1 at least one starting structure didn't settle, or rearranged the whole cell, and is left out. Where Cr has a partly filled d or f shell, its levels are less sure, since r²SCAN misplaces such a shell. That near the valence-band top, and at so high a charge, (+3/+2) may not lie in the gap at all, given the error of the correction for the cell's size.", "The levels on the other site are only for information, and are from r²SCAN's energies, counted from HSE06's valence-band top. On Al2 it costs 1.09 eV more in mid-gap, and has (+3/+2) at 1.06 eV; (+2/+1) at 1.83 eV; (+1/0) at 3.60 eV; (0/−1) at 4.87 eV; (−1/−2) at 6.00 eV.", "O₂ is taken as no richer than at 1000 K and 1 bar, and all else is at 0 K. With the Fermi level less than 2.02 eV above the valence-band top, or less than 0.13 eV below the conduction-band bottom, its energy is below zero, so it would form until it had pushed the Fermi level back.", "The size correction reaches 1.8 eV, so the energy at a charge of +3 is less sure. The level (+3/+2) lies inside r²SCAN's own valence band, and would leave the gap if it moved with that edge to HSE06's. The level (0/−1) lies inside r²SCAN's own conduction band, and would leave the gap if it moved with that edge to HSE06's. By this method, the last hole at a charge of +3 is bound hardly more deeply, if at all, than one that traps itself in the perfect crystal, which gains 0.69 eV with its self-interaction avoided. So it may belong or pass to the host, and that charge may not be stable. By this method, the last electron at a charge of −1 is bound hardly more deeply, if at all, than one that traps itself in the perfect crystal, which gains perhaps 0.25 eV with its self-interaction avoided. So it may belong or pass to the host, and that charge may not be stable. Only the nearest neighbours are listed, so longer bonds may be left out. An element's sites are numbered in the order in which the structure lists them. HSE06 often makes so wide a gap too narrow, by a few tenths of an eV or, in the widest, by over 2 eV, so levels may lie further from one edge or both than is given, and one just inside the true gap may be missed. The edges' error also passes into the formation energies of charged states, and of those with a shallow or localised carrier."]}, "run_times": {"this_property": ["Our DFT code, r²SCAN single point (80 atoms, 3×3×3 k-mesh): 9 s on 16 vCPUs (AMD EPYC).", "Our DFT code, r²SCAN single point, 6 runs (80 atoms, 1 k-point): from 14 s to 2.6 min (spin-polarised, charged cell) on 4 vCPUs (Intel Xeon), summing to 8.8 min.", "Our DFT code, HSE06 single point with band energies (80 atoms, 2×2×2 k-mesh, bands at 1 k-point): 2.5 min on 32 vCPUs (AMD EPYC).", "Our DFT code, r²SCAN single point with band energies (80 atoms, 3×3×3 k-mesh, bands at 4 k-points): 14 s on 16 vCPUs (AMD EPYC).", "Our DFT code, r²SCAN DFPT Γ-point phonons, permittivity and Born charges with their ground state (80 atoms, 3×3×3 k-mesh, further k-points of its own for the field's response): 4.8 min on 16 vCPUs (AMD EPYC).", "pydefect, finite-size charge corrections, 65 runs: 1 to 3 s each on 4 vCPUs, summing to 2.5 min.", "Its runs, timed or not, include those on the perfect crystal, and any on an element, but not those behind its hull of competing phases."]}}